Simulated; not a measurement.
{"formula": "NbC", "space_group": "Fm-3m", "property": "a first look at the phonon spectrum and its stability", "method": {"name": "harmonic phonons in a learned potential, starting from the crystal as relaxed in r²SCAN", "program": "the learned potential PET-OMAD", "settings": {"potential": "PET-OMAD"}, "run_in": "PET-OMAD", "by_quantity": ["standard entropy: PET-OMAD, harmonic, on a structure that the potential relaxed and DFT didn't, at 298 K", "heat capacity: PET-OMAD, harmonic, at constant volume, on a structure that the potential relaxed and DFT didn't, at 298 K", "highest phonon at Γ without LO–TO splitting: PET-OMAD, harmonic, on a structure that the potential relaxed and DFT didn't"], "in_general": "The potential, and not DFT, relaxes the crystal. Force constants come from moving each atom in a supercell. A potential has no electric fields or spins, so the LO–TO splitting is missing. In PET-MAD, 14 of 217 non-magnetic crystals known at room temperature have imaginary modes, and nine in ten of the stable ones' entropies lie within 8% of measured ones (CRC Handbook; Robie and Hemingway, 1995). The potential gives the forces, and no DFT is run. Our own scripts relax the crystal, and find the force constants and frequencies at the calculated wavevectors. phonopy interpolates, and the scripts sum over its modes."}, "notes": ["Dispersion: every mode's frequency in cm⁻¹ along three lines from Γ, in the reciprocal axes of the conventional cell, up to the wave that doubles the primitive cell. A point with * is interpolated."], "structure": {"cell": {"a": 4.482}, "sites": [["Nb", "4a", 0, 0, 0], ["C", "4b", 0.5, 0.5, 0.5]], "relaxed_in": "r²SCAN", "starting_structure": "a measured one from the Crystallography Open Database"}, "values": {"has_no_imaginary_phonon_by_a_learned_potential": true, "lowest_optical_phonon_at_Γ_(negative_if_imaginary)_by_a_learned_potential_in_cm⁻¹": 519, "highest_phonon_at_Γ_without_the_LO_shift_by_a_learned_potential_in_cm⁻¹": 519, "lowest_phonon_among_the_waves_that_double_the_cell_(negative_if_imaginary)_by_a_learned_potential_in_cm⁻¹": 112, "most_imaginary_phonon_(negative_or_0_if_there_is_none)_by_a_learned_potential_in_cm⁻¹": 0, "top_of_the_phonon_spectrum_by_a_learned_potential_in_cm⁻¹": 639, "mean_phonon_frequency_by_a_learned_potential_in_cm⁻¹": 351, "ratio_of_the_lowest_phonon_gap's_upper_edge_to_its_lower_(1_if_there_is_no_gap)_by_a_learned_potential": 2.57, "zero-point_energy_by_a_learned_potential_in_meV_per_atom": 65.2, "vibrational_entropy_at_298_K_by_a_learned_potential_in_J/(K·mol_of_atoms)": 21.3, "harmonic_heat_capacity_at_298_K_by_a_learned_potential_in_J/(K·mol_of_atoms)": 19.0}, "notes_on_the_results": {"notes": ["Harmonic phonons in the learned potential PET-OMAD, which learned PBEsol, from moving each atom in a supercell at least 15 Å across. The potential itself relaxed the crystal, to 11.03 Å³ per atom, and every value here is for that structure, which DFT didn't relax.", "Stability: no mode is imaginary at the wavevectors that were calculated, and the interpolation finds none between them, though it can miss a weak instability to a uniform strain.", "At Γ the optical modes are at 519 (×3) cm⁻¹. The whole spectrum's top is 639 cm⁻¹.", "On the zone's boundary, where a wave doubles the cell, the lowest mode at each point is 112 cm⁻¹ at L and 154 cm⁻¹ at X. The softest has 100% of its kinetic energy on Nb, and moves the atoms mostly across the wavevector. Nb moves furthest.", "Branches, with each element's share of their kinetic energy: 3 from 0 to 202 cm⁻¹ (98% Nb); 3 from 517 to 639 cm⁻¹ (98% C). The gap between them is 315 cm⁻¹ wide, and the frequency of its upper edge is 2.57 times that of its lower edge.", "The mean frequency is 351 cm⁻¹. By element it is 147 for Nb and 555 for C. At 298 K the root-mean-square displacement along one axis is 0.069 Å for Nb and 0.063 Å for C.", "The zero-point energy is 65.2 meV per atom, and the vibrational free energy, with it, is 34 meV per atom at 298 K, −58 at 600 K and −235 at 1000 K. At 298 K the entropy is 21.3 and the heat capacity at constant volume 19.0 J/(K·mol of atoms), which is 76% of 3R. These leave out anharmonicity, thermal expansion and any part of the electrons or spins.", "Along (ζ, 0, 0), ζ = 0: 0 (×3), 519 (×3); ζ = 1/4*: 62 (×2), 126, 519 (×2), 568; ζ = 1/2: 125 (×2), 154, 517 (×2), 580; ζ = 3/4*: 134, 166 (×2), 524 (×2), 574; ζ = 1: 154, 174 (×2), 528 (×2), 570.", "Along (ζ, ζ, 0), ζ = 0: as above; ζ = 1/4: 91, 97, 165, 518, 546, 585; ζ = 1/2: 95, 154 (×2), 529, 570, 606; ζ = 3/4: 139, 146, 162, 553, 556, 573; ζ = 1: 154, 174 (×2), 528 (×2), 570.", "Along (ζ, ζ, ζ), ζ = 0: as above; ζ = 1/8*: 67 (×2), 108, 528 (×2), 552; ζ = 1/4*: 110 (×2), 193, 546 (×2), 599; ζ = 3/8*: 117 (×2), 180, 566 (×2), 628; ζ = 1/2: 112 (×2), 125, 577 (×2), 639."]}, "run_times": {"this_calculation": ["The learned potential PET-OMAD, relaxation, and finite-displacement phonons in a supercell (256 atoms, 12 displacements): 18 s on 4 vCPUs (AMD EPYC).", "phonopy, phonon spectrum and thermal properties from given force constants (2 atoms): 2 s on 4 vCPUs (AMD EPYC).", "phonopy, phonon dispersion from given force constants (2 atoms): 1 s on 4 vCPUs (AMD EPYC).", "Together these used 84 vCPU-seconds."]}}